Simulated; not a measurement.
{"formula": "ScHfRu2", "space_group": "Fm-3m", "property": "plasma frequency and Fermi velocity", "method": {"name": "r²SCAN", "program": "The DFT code and BoltzTraP2 26.3.1", "known_error": "In our tests on 28 metals, its plasma frequencies missed the measured ones by 13% in the median and were mostly too high, most of all in the magnets Fe and FeSn, at 1.7 and 2.6 times the measured."}, "notes": ["BoltzTraP2 interpolated the bands from 120 irreducible k-points. The sums over the Fermi surface are at 300 K, without spin–orbit coupling. The plasma frequency is Drude's, unscreened. All electrons are taken to have one mean free path λ, which isn't calculated. Correlations that make electrons heavier are left out."], "values": {"plasma_frequency_eV": 6.19, "rms_fermi_velocity_1e5_m_per_s": 7.48, "resistivity_times_mean_free_path_1e-16_ohm_m2": 10.2}, "structure": {"cell": {"a": 6.415}, "sites": [["Sc", "4a", 0, 0, 0], ["Hf", "4b", 0.5, 0.5, 0.5], ["Ru", "8c", 0.25, 0.25, 0.25]], "relaxed_in": "r²SCAN", "starting_structure": "a calculated one from the Materials Project"}, "ground_state": {"method": "r²SCAN", "program": "dft", "energy_above_hull_meV_per_atom": 0, "magnetic_order": "none"}, "notes_on_the_results": {"notes": ["On their own k-mesh, these sums have 0.43 states per eV and atom at the Fermi level."]}, "run_times": {"this_property": ["r²SCAN single point with band energies, 3 runs (4 atoms, 9×9×9 k-mesh): from 6 s (bands at 47 k-points) to 10 s (bands at 320 k-points) on 4 vCPUs (AMD EPYC), summing to 24 s.", "BoltzTraP2, band interpolation and Boltzmann transport, 2 runs (4 atoms, 3 bands): 10 s (47 irreducible k-points) and 11 s (120 irreducible k-points) on 4 vCPUs (AMD EPYC).", "Together these used 3.0 vCPU-minutes."]}}